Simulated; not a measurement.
{"formula": "NbPt2Cu", "space_group": "I4/mmm", "property": "orbital make-up of the electronic states", "method": {"name": "r²SCAN, with Löwdin's projections of the states", "program": "our DFT code", "known_error": "In our tests on 61 crystals, our DFT code and VASP agreed within 0.05 eV on a centre and 1 point on a share nine times in ten, but another choice of orbitals often changes a share by 10 to 60% of itself, and typically moves a centre by 0.1 eV, or by 0.3 for an early metal's d and 0.7 for a metal's p."}, "notes": ["Our DFT code projects the states on free atoms' orbitals, made orthogonal by Löwdin's method, and our own script averages over energy, so counts and shares are approximate.", "A shell's centre is the mean energy of the middle 80% of its filled states, over all its element's atoms, and its marks are the means around their 10% and 90% points. Its count includes its share of the bonds, so a formally empty shell has one too.", "Energies are from the Fermi level, and states are counted down to −12 eV, or −17 for Nb 4d. A shell may have gaps between its marks, so its centre is a mean and needn't be a level. Weight in a distant band can pull a mark far out, and the centre too.", "Densities of states are of both spins, and are converged to about 5%, except beside narrow peaks and in dips. Those at the Fermi level are averaged over about 0.1 eV, so beside a steep edge they take in its tail.", "The rest of the states lies in shells that aren't named, such as most elements' outer s, or in no orbital, as between the atoms. Most metals' empty p shells aren't projected on, so their neighbours' counts and shares take in part of that weight.", "These states are calculated without spin–orbit coupling, which would split Pt 5d."], "structure": {"cell": {"a": 3.915, "c": 7.742}, "sites": [["Nb", "2a", 0, 0, 0], ["Pt", "4d", 0, 0.5, 0.25], ["Cu", "2b", 0, 0, 0.5]], "relaxed_in": "r²SCAN", "starting_structure": "a calculated one from the Alexandria database"}, "values": {"filled_shells": {"Nb 4d": {"electrons_per_atom": 4.2, "centre_eV": -3.59, "lower_mark_eV": -6.6, "upper_mark_eV": -0.6}, "Pt 5d": {"electrons_per_atom": 8.9, "centre_eV": -4.43, "lower_mark_eV": -6.5, "upper_mark_eV": -2.1}, "Cu 3d": {"electrons_per_atom": 9.7, "centre_eV": -3.29, "lower_mark_eV": -5.0, "upper_mark_eV": -2.1}}, "states_at_the_fermi_level_per_eV_per_atom": 0.41, "mean_states_per_eV_per_atom_in_ranges_from_the_fermi_level": {"−1.5 to 0 eV": 0.39, "−0.3 to 0 eV": 0.3, "0 to 0.3 eV": 0.56, "0 to 1.5 eV": 0.84}, "shares_at_the_fermi_level_percent": {"Nb 4d": 62, "Pt 5d": 23, "Cu 3d": 4, "the rest": 10}, "states_at_the_fermi_level_per_eV_per_atom_of_its_element": {"Nb 4d": 1.01, "Pt 5d": 0.19, "Cu 3d": 0.071}}, "ground_state": {"method": "r²SCAN", "program": "our DFT code", "energy_above_hull_meV_per_atom": 26, "magnetic_order": "none"}, "notes_on_the_results": {"notes": ["Within 1.5 eV of the Fermi level the density of states, per eV and atom and averaged over about 0.1 eV, is highest (1.15) at +0.80 eV. Within 1.5 eV of the Fermi level it is lowest (0.28) at −0.25 eV.", "The remaining notes are on the crystal's structure and ground state.", "The crystal lies 26 meV per atom above another structure of this formula, one from OQMD in space group Pmmn."]}, "run_times": {"this_property": ["Our DFT code, r²SCAN single point with density of states (4 atoms, 10×10×10 k-mesh, 19×19×19 k-mesh for the density of states): 23 s on 4 vCPUs (AMD EPYC)."]}}